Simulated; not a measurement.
{"formula": "HfGe2F8", "space_group": "C2/m", "property": "spin–orbit splittings at the band edges", "method": {"name": "r²SCAN with spin–orbit coupling", "program": "dft", "known_error": "In our tests on 11 semiconductors with no atom heavier than tellurium, r²SCAN's split-off energies were typically 5% under the measured ones (in Carrier and Wei, arXiv:cond-mat/0403409), while its gaps are usually too narrow, and its spin splittings have had only one test against measurement (Sakano et al., arXiv:1205.3005)."}, "notes": ["The bands, and so the gap, were made self-consistent with spin–orbit coupling, with no atom moved.", "The crystal has an inversion, which with time reversal keeps every level twofold, so no band's spins are split.", "Coordinates of k are in the reciprocal axes of the conventional cell.", "The remaining notes are on the crystal's structure and ground state.", "The gap of a halide in r²SCAN+rVV10 is typically 25 to 35% too narrow, by our tests."], "structure": {"cell": {"a": 9.212, "b": 7.24, "c": 5.093, "beta": 104.22}, "sites": [["Hf", "2a", 0, 0, 0], ["Ge", "4i", 0.3565, 0, 0.7154], ["F", "4i", 0.1309, 0, 0.7346], ["F", "4i", 0.3843, 0, 0.0846], ["F", "8j", 0.1279, 0.1963, 0.218]], "relaxed_in": "r²SCAN+rVV10", "starting_structure": "a calculated one from the Alexandria database"}, "values": {"r²SCAN_gap_without_the_coupling_eV": 5.23, "r²SCAN_gap_with_the_coupling_eV": 5.2, "valence_top_at": "near k = (0.76, 0, −0.36)", "conduction_bottom_at": "zone-boundary point k = (0.5, 0.5, −0.5)", "valence_spin_splitting_meV": 0, "valence_spin_splitting_coefficient_α_eV_Å": 0, "conduction_spin_splitting_meV": 0, "conduction_spin_splitting_coefficient_α_eV_Å": 0}, "ground_state": {"method": "r²SCAN+rVV10", "program": "dft", "energy_above_hull_meV_per_atom": 76, "magnetic_order": "none"}, "notes_on_the_results": {"notes": ["Without the coupling, neither edge is a threefold level that lies clear of the other bands, so no split-off energy is given."]}, "run_times": {"this_property": ["r²SCAN single point (11 atoms, 60 k-points): 4 s on 4 vCPUs (Intel Xeon 6975P-C).", "r²SCAN single point (11 atoms, 256 k-points): 6 s on 16 vCPUs (Intel Xeon).", "r²SCAN single point with band energies, 2 runs (11 atoms, 60 k-points): 7 s (bands at 15 k-points) and 10 s (bands at 118 k-points) on 4 vCPUs (Intel Xeon 6975P-C).", "r²SCAN single point with band energies (11 atoms, 60 k-points, bands at 62 k-points): 11 s on 16 vCPUs (Intel Xeon).", "r²SCAN+SOC single point with band energies (11 atoms, 60 k-points, with a search for the band edges over many further k-points): 18 s on 16 vCPUs (AMD EPYC).", "Together these used 11 vCPU-minutes."]}}